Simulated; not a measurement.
{"formula": "Ti4Ta2C3S3", "space_group": "C2/c", "property": "Bader charges", "method": {"name": "r²SCAN, with Bader's analysis of the density", "program": "our DFT code", "known_error": "In our tests on over 100 crystals, our DFT code's and VASP's mean charges of an element differed by 0.01 e in the median, and by about 0.3 e at most, in perchlorates, where our DFT code's match a calculation with all the electrons."}, "notes": ["A Bader charge is not an oxidation state: in a salt it's usually smaller, and in an alloy it also counts how the atoms share the space.", "Our own script averages the atoms' charges, and gives any maximum of the density on a bond between two like atoms of a non-metal or metalloid to those atoms.", "Electrons between the atoms, as in an electride, count as an atom's unless the density has a maximum there.", "The values leave out spin–orbit coupling."], "values": {"mean_charges_e": {"Ti": 1.62, "Ta": 1.76, "C": -2.03, "S": -1.3}, "mean_basin_volumes_Å3": {"Ti": 8.8, "Ta": 12.0, "C": 12.8, "S": 18.9}}, "structure": {"cell": {"a": 9.736, "b": 5.623, "c": 11.722, "beta": 106.08}, "sites": [["Ti", "8f", 0.1158, 0.0791, 0.0976], ["Ti", "8f", 0.2154, 0.0855, 0.4023], ["Ta", "8f", 0.0532, 0.4148, 0.904], ["C", "4c", 0.25, 0.25, 0], ["C", "8f", 0.084, 0.2479, 0.5], ["S", "4e", 0, 0.9217, 0.25], ["S", "8f", 0.1692, 0.4142, 0.2501]], "relaxed_in": "r²SCAN", "starting_structure": "a calculated one from the Open Quantum Materials Database"}, "ground_state": {"method": "r²SCAN", "program": "our DFT code", "energy_above_hull_meV_per_atom": 0, "magnetic_order": "none"}, "run_times": {"this_property": ["Our DFT code, r²SCAN single point with Bader charges (24 atoms, 288 k-points): 33 s on 16 vCPUs (AMD EPYC)."]}}